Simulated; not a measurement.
{"formula": "Cs2HgI4", "space_group": "P2_1/m", "property": "orbital make-up of the electronic states", "method": {"name": "r²SCAN+rVV10, with Löwdin's projections of the states", "program": "our DFT code", "known_error": "In our tests on 61 crystals, our DFT code and VASP agreed within 0.05 eV on a centre and 1 point on a share nine times in ten, but another choice of orbitals often changes a share by 10 to 60% of itself, and typically moves a centre by 0.1 eV, or by 0.3 for an early metal's d and 0.7 for a metal's p."}, "notes": ["Our DFT code projects the states on free atoms' orbitals, made orthogonal by Löwdin's method, and our own script averages over energy, so counts and shares are approximate.", "A shell's centre is the mean energy of the middle 80% of its filled states, over all its element's atoms, and its marks are the means around their 10% and 90% points. Its count includes its share of the bonds, so a formally empty shell has one too.", "Energies are from the valence-band top, and states are counted down to −17 eV. A shell may have gaps between its marks, so its centre is a mean and needn't be a level. Weight in a distant band can pull a mark far out, and the centre too.", "The shares of the highest filled and the lowest empty state are means over any states that are degenerate with them. Those within 0.3 eV can differ, since a flatter band nearby can outweigh that state.", "The empty d shell of Cs isn't projected on, so the other atoms' shares take in part of that weight.", "These states are calculated without spin–orbit coupling, which would split Cs 5p, Hg 5d and I 5p.", "The remaining notes are on the crystal's structure and ground state.", "A measured crystal that otherwise matches it is reported with a distortion to a lower symmetry, which the calculated one lacks.", "The gap of a halide in r²SCAN+rVV10 is typically 25 to 35% too narrow, by our tests.", "With spin–orbit coupling a gap in r²SCAN+rVV10 is usually too narrow, so it needn't be nearer the real one than the gap without."], "caution": "Some of these results are doubtful; see the notes after them.", "values": {"filled_shells": {"Cs 5p": {"electrons_per_atom": 6.0, "centre_eV": -7.56, "lower_mark_eV": -7.7, "upper_mark_eV": -7.4}, "Hg 5d": {"electrons_per_atom": 10.0, "centre_eV": -6.15, "lower_mark_eV": -6.2, "upper_mark_eV": -5.5}, "I 5p": {"electrons_per_atom": 5.6, "centre_eV": -1.23, "lower_mark_eV": -2.9, "upper_mark_eV": -0.5}}, "shares_within_0.3_eV_of_the_valence_band_top_percent": {"I 5p": 95, "Hg 5d": 3, "the rest": 2}, "shares_within_0.3_eV_of_the_conduction_band_bottom_percent": {"I 5p": 40, "the rest": 60}, "shares_of_the_highest_filled_state_percent": {"I 5p": 95, "Hg 5d": 4, "the rest": 2}, "shares_of_the_lowest_empty_state_percent": {"I 5p": 35, "the rest": 65}}, "structure": {"cell": {"a": 7.735, "b": 8.29, "c": 11.008, "beta": 110.67}, "sites": [["Cs", "2e", 0.1935, 0.25, 0.0357], ["Cs", "2e", 0.2991, 0.25, 0.5915], ["Hg", "2e", 0.8126, 0.25, 0.222], ["I", "2e", 0.5779, 0.25, 0.3635], ["I", "2e", 0.6376, 0.25, 0.9469], ["I", "4f", 0.0514, 0.5169, 0.2863]], "relaxed_in": "r²SCAN+rVV10", "starting_structure": "a calculated one from the Materials Project"}, "ground_state": {"method": "r²SCAN+rVV10", "program": "our DFT code", "energy_above_hull_meV_per_atom": 0, "magnetic_order": "none"}, "notes_on_the_results": {"notes": ["The highest energy at which Cs 5p holds most of the states is −7.41 eV, and the next band begins 1.15 eV above that.", "The rest of the states lies in shells that aren't named, such as most elements' outer s, or in no orbital, as between the atoms. At the conduction-band bottom it is so large that the named shells are a poor description. Most metals' empty p shells aren't projected on, so their neighbours' counts and shares take in part of that weight."]}, "run_times": {"this_property": ["Our DFT code, r²SCAN+rVV10 single point with density of states (14 atoms, 36 k-points, 336-point k-mesh for the density of states): 65 s on 16 vCPUs (AMD EPYC)."]}}